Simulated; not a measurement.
{"material": "La₀.₅Bi₀.₅Sc₀.₅In₀.₅O₃/KNbO₃ on PbHf₀.₇₅Sn₀.₂₅O₃(001)", "family": "junctions of perovskite oxides", "design": {"substrate": "PbHf0.75Sn0.25O3", "face": "001", "first": "La0.5Bi0.5Sc0.5In0.5O3", "second": "KNbO3"}, "junction": "La₀.₅Bi₀.₅Sc₀.₅In₀.₅O₃/KNbO₃ on PbHf₀.₇₅Sn₀.₂₅O₃(001)", "structure": "perovskite", "substrate": "PbHf₀.₇₅Sn₀.₂₅O₃", "face": "(001)", "method": {"program": "dft", "version": "0.2.0 for most permittivities and relaxations of superlattices", "settings": "PAW at 520 eV. Each layer is relaxed in r²SCAN as a strained bulk crystal. Its band edges are those of a dielectric-dependent hybrid, which is PBE0 with its share of exact exchange set once to the inverse of the layer's electronic permittivity in r²SCAN. r²SCAN adds the shifts from a finer k-mesh and from spin–orbit coupling. The potentials at the atoms of an r²SCAN superlattice line up the two layers, whose middles are held while the interfaces relax, and the barriers are the mean of its two interfaces'."}, "check_against_measurements": {"summary": "The barrier for holes was compared with five measured junctions (Schafranek et al., 2011; Treske et al., 2015; Baniecki et al., 2017; Kim et al., 2019; Hoffmann et al., 2026), which are too few for a verdict. Two of the five are photoemission values that their authors think 0.3 and 0.4 eV too small, and two more junctions were left out since laboratories disagree. Its mean error was 0.58 eV in a value, more than the measured values' mean size of 0.34 eV, and 0.43 eV in a change between two junctions, which beats predicting no change (0.73 eV) only through one of the five. Two barriers calculated as 1.1 eV were measured as 0.16 and 0.30 eV, and one calculated as −0.54 eV as 0.15 eV. HSE06, which hadn't been chosen beforehand, did better on the same five, with 0.37 eV in a value and 0.16 eV in a change. The barrier for electrons did worse than predicting no change, with a mean error of 1.2 eV on six junctions, whose values were derived from valence offsets and gaps, or from tunnelling fits that their authors call underestimates (Kim et al., 2017 and 2019; Cho et al., 2021). Alloys and the gaps are unchecked.", "properties": {"barrier for holes": {"bar": "missed, with too few cases, an error in a change of 0.43 eV, against a bar of 0.35 and 0.73 for predicting no change, and an error in a value of 0.58 eV, against a bar of 0.17", "least_change_taken_as_resolved": "0.75 eV"}}, "failed": {"barrier for electrons": "an error in a change of 0.83 eV, against a bar of 0.13 and 0.27 for predicting no change"}}, "warnings": "An alloy is one small ordered cell, the interfaces are undoped, and the atoms don't vibrate. Whether a layer could be grown, or would relax its strain, separate or take another structure, is untested. Each bulk layer keeps a centre of inversion, so a ferroelectric is calculated unpolarised. The superlattice's free planes can polarise. In five junctions with a titanate, barring their moves in the plane changed the r²SCAN line-up by up to 0.05 eV. Relaxed in the DFT code's r²SCAN, eleven alloys' lattice constants lay from 0.1% below to 0.8% above the interpolated ones, so an alloy's strains can be out by that much. Two B cations in equal amounts are in rock-salt order, whose gap may be far from a random alloy's. The layers share an AO plane at one interface and a BO₂ plane at the other, and the barriers are the mean of the two. Those planes leave no charge even where the cations' valences differ, so any electron gas is left out.", "definitions": "The barrier for electrons is the second layer's conduction edge less the first's, and that for holes is the first's valence edge less the second's. Of the four methods, the last is the result, and the only one that the check against measurements speaks of. The substrate only sets the lattice in the plane. Strain is positive under tension, against a lattice that in an alloy is interpolated linearly between calculated ones.", "barriers_from_the_first_layer_into_the_second_eV": {"r²SCAN": {"electrons": -2.257, "holes": 0.392}, "HSE06": {"electrons": -2.301, "holes": 0.564}, "dielectric-dependent hybrid": {"electrons": -2.334, "holes": 0.39}, "that hybrid with spin–orbit coupling": {"electrons": -1.707, "holes": 0.384}}, "calculated_alignment": "staggered (type II)", "layers": [{"material": "La₀.₅Bi₀.₅Sc₀.₅In₀.₅O₃", "is_an_ordered_model_of_an_alloy": true, "strains_along_the_cell_vectors_in_the_plane_percent": [0.61, 0.61], "principal_strains_in_the_plane_percent": [0.61, 0.61], "strain_along_the_growth_percent": -0.39, "mean_bonds_A": {"In–O": 2.182, "Sc–O": 2.119}, "mean_B_O_B_angles_degrees": {"in the plane": 144.4, "across the plane": 142.8}, "electronic_permittivity_r2scan": 5.18, "share_of_exact_exchange": 0.193, "orbitals_of_the_edges_r2scan": {"valence": {"O 2p": 0.816, "In 4d": 0.005, "La 5p": 0.006, "La 5d": 0.012, "La 4f": 0.005, "Bi 6s": 0.137, "Bi 6p": 0.014}, "conduction": {"O 2s": 0.066, "O 2p": 0.144, "In 5p": 0.029, "Sc 3d": 0.1, "La 5d": 0.049, "La 4f": 0.009, "Bi 6p": 0.593}}, "gap_eV": {"r²SCAN": 3.648, "HSE06": 4.382, "dielectric-dependent hybrid": 4.671, "that hybrid with spin–orbit coupling": 4.017}, "structure_before_relaxing_A": {"symbols": ["O", "O", "O", "O", "O", "O", "O", "O", "O", "O", "O", "O", "In", "Sc", "Sc", "In", "La", "Bi", "La", "Bi"], "cell": [[5.8, 0.0, 0.0], [0.0, 5.8, 0.0], [0.0, 0.0, 8.123445]], "positions": [[1.305, 1.595, -0.203085], [4.205, 1.305, 0.203085], [1.595, 4.495, -0.203085], [4.495, 4.205, 0.203085], [0.290002, 0.0, 2.030861], [2.609998, 2.9, 2.030861], [1.305, 1.595, 4.264807], [4.205, 1.305, 3.858638], [1.595, 4.495, 4.264807], [4.495, 4.205, 3.858638], [-0.290002, 0.0, 6.092584], [3.190002, 2.9, 6.092584], [0.0, 0.0, 0.0], [2.9, 2.9, 0.0], [0.0, 0.0, 4.061722], [2.9, 2.9, 4.061722], [2.9, 0.0, 2.030861], [0.0, 2.9, 2.030861], [2.9, 0.0, 6.092584], [0.0, 2.9, 6.092584]]}, "structure_after_relaxing_A": {"symbols": ["O", "O", "O", "O", "O", "O", "O", "O", "O", "O", "O", "O", "In", "Sc", "Sc", "In", "La", "Bi", "La", "Bi"], "cell": [[5.8, 0.0, 0.0], [0.0, 5.8, 0.0], [0.010088, -0.007476, 8.121169]], "positions": [[1.169031, 1.781971, 7.5969], [3.959062, 1.133837, 0.387476], [1.851027, 4.658687, 7.733693], [4.641058, 4.010553, 0.524269], [0.596055, 0.219467, 2.060032], [2.197591, 3.096425, 2.001717], [1.106852, 1.749723, 4.584314], [4.015237, 1.078979, 3.69766], [1.794851, 4.713545, 4.423509], [4.703236, 4.042802, 3.536855], [5.214033, -0.226942, 6.061137], [3.612498, 2.6961, 6.119452], [-0.0, 0.0, -0.0], [2.9, 2.9, -0.0], [0.005044, -0.003738, 4.060585], [2.905044, 2.896262, 4.060585], [2.930377, -0.252294, 2.034896], [-0.065027, 2.705496, 2.027993], [2.879711, 0.244819, 6.086274], [0.075115, 3.087028, 6.093176]]}}, {"material": "KNbO₃", "is_an_ordered_model_of_an_alloy": false, "strains_along_the_cell_vectors_in_the_plane_percent": [2.62, 2.62], "principal_strains_in_the_plane_percent": [2.62, 2.62], "strain_along_the_growth_percent": -0.93, "mean_bonds_A": {"Nb–O": 2.027}, "mean_B_O_B_angles_degrees": {"in the plane": 180.0, "across the plane": 180.0}, "electronic_permittivity_r2scan": 5.89, "share_of_exact_exchange": 0.17, "orbitals_of_the_edges_r2scan": {"valence": {"O 2p": 1.0}, "conduction": {"Nb 4d": 1.0}}, "gap_eV": {"r²SCAN": 1.783, "HSE06": 2.645, "dielectric-dependent hybrid": 2.727, "that hybrid with spin–orbit coupling": 2.694}, "structure_before_relaxing_A": {"symbols": ["O", "O", "O", "O", "O", "O", "O", "O", "O", "O", "O", "O", "Nb", "Nb", "Nb", "Nb", "K", "K", "K", "K"], "cell": [[5.8, 0.0, 0.0], [0.0, 5.8, 0.0], [0.0, 0.0, 7.869008]], "positions": [[1.305, 1.595, -0.196753], [4.205, 1.305, 0.196753], [1.595, 4.495, -0.196753], [4.495, 4.205, 0.196753], [0.289959, 0.0, 1.967252], [2.610041, 2.9, 1.967252], [1.305, 1.595, 4.131257], [4.205, 1.305, 3.737751], [1.595, 4.495, 4.131257], [4.495, 4.205, 3.737751], [-0.289959, 0.0, 5.901756], [3.189959, 2.9, 5.901756], [0.0, 0.0, 0.0], [2.9, 2.9, 0.0], [0.0, 0.0, 3.934504], [2.9, 2.9, 3.934504], [2.9, 0.0, 1.967252], [0.0, 2.9, 1.967252], [2.9, 0.0, 5.901756], [0.0, 2.9, 5.901756]]}, "structure_after_relaxing_A": {"symbols": ["O", "O", "O", "O", "O", "O", "O", "O", "O", "O", "O", "O", "Nb", "Nb", "Nb", "Nb", "K", "K", "K", "K"], "cell": [[5.8, 0.0, 0.0], [0.0, 5.8, 0.0], [0.0, 0.0, 7.918068]], "positions": [[1.449999, 1.450001, 7.918015], [4.349999, 1.449999, 5.2e-05], [1.450001, 4.350001, 7.918015], [4.350001, 4.349999, 5.2e-05], [3.2e-05, 1.9e-05, 1.979517], [2.899968, 2.900019, 1.979517], [1.449999, 1.450001, 3.959086], [4.349999, 1.449999, 3.958981], [1.450001, 4.350001, 3.959086], [4.350001, 4.349999, 3.958981], [5.799968, -1.9e-05, 5.938551], [2.900032, 2.899981, 5.938551], [0.0, -0.0, 0.0], [2.9, 2.9, 0.0], [0.0, -0.0, 3.959034], [2.9, 2.9, 3.959034], [2.899959, -2e-05, 1.979517], [4.1e-05, 2.89998, 1.979517], [2.900041, 2e-05, 5.938551], [-4.1e-05, 2.90002, 5.938551]]}}], "superlattice": {"thicknesses_A": {"KNbO₃": 21.8, "La₀.₅Bi₀.₅Sc₀.₅In₀.₅O₃": 26.4}, "atoms_held": [1, 3, 6, 8, 11, 14, 17, 20, 23, 26, 29, 31, 34, 36, 39, 42, 45, 48, 51, 53, 56, 59, 63, 66, 70, 73, 76, 79, 82, 85, 89, 92, 95, 98, 102, 105, 108, 111, 115, 118], "structure_before_relaxing_A": {"symbols": ["O", "O", "O", "O", "O", "O", "O", "O", "O", "O", "O", "O", "O", "O", "O", "O", "O", "O", "O", "O", "O", "O", "O", "O", "O", "O", "O", "O", "O", "O", "O", "O", "O", "Nb", "Nb", "Nb", "Nb", "Nb", "Nb", "Nb", "Nb", "Nb", "Nb", "Nb", "K", "K", "K", "K", "K", "K", "K", "K", "K", "K", "K", "O", "O", "O", "O", "O", "O", "O", "O", "O", "O", "O", "O", "O", "O", "O", "O", "O", "O", "O", "O", "O", "O", "O", "O", "O", "O", "O", "O", "O", "O", "O", "O", "O", "O", "O", "O", "O", "O", "O", "In", "In", "In", "Sc", "Sc", "Sc", "Sc", "Sc", "Sc", "Sc", "In", "In", "In", "La", "La", "La", "Bi", "Bi", "Bi", "La", "La", "La", "La", "Bi", "Bi", "Bi"], "cell": [[5.8, 0.0, 0.0], [0.0, 5.8, 0.0], [0.032786, -0.024297, 48.168486]], "positions": [[1.482785, 1.425704, 48.168433], [1.449999, 1.450001, 7.918015], [1.449999, 1.450001, 15.836083], [4.349999, 1.449999, 7.91812], [4.349999, 1.449999, 15.836188], [1.482787, 4.325704, 48.168433], [1.450001, 4.350001, 7.918015], [1.450001, 4.350001, 15.836083], [4.350001, 4.349999, 7.91812], [4.350001, 4.349999, 15.836188], [5.800032, 1.9e-05, 1.979517], [5.800032, 1.9e-05, 9.897585], [5.800032, 1.9e-05, 17.815653], [2.899968, 2.900019, 1.979517], [2.899968, 2.900019, 9.897585], [2.899968, 2.900019, 17.815653], [1.449999, 1.450001, 3.959086], [1.449999, 1.450001, 11.877154], [1.449999, 1.450001, 19.795222], [4.349999, 1.449999, 3.958981], [4.349999, 1.449999, 11.877049], [4.349999, 1.449999, 19.795117], [1.450001, 4.350001, 3.959086], [1.450001, 4.350001, 11.877154], [1.450001, 4.350001, 19.795222], [4.350001, 4.349999, 3.958981], [4.350001, 4.349999, 11.877049], [4.350001, 4.349999, 19.795117], [5.799968, -1.9e-05, 5.938551], [5.799968, -1.9e-05, 13.856619], [2.900032, 2.899981, 5.938551], [2.900032, 2.899981, 13.856619], [2.900032, 2.899981, 21.774687], [-0.0, -0.0, 0.0], [5.8, -0.0, 7.918068], [5.8, -0.0, 15.836136], [2.9, 2.9, 7.918068], [2.9, 2.9, 15.836136], [5.8, -0.0, 3.959034], [5.8, -0.0, 11.877102], [5.8, -0.0, 19.79517], [2.9, 2.9, 3.959034], [2.9, 2.9, 11.877102], [2.9, 2.9, 19.79517], [2.899959, -2e-05, 1.979517], [2.899959, -2e-05, 9.897585], [2.899959, -2e-05, 17.815653], [5.800041, 2.89998, 1.979517], [5.800041, 2.89998, 9.897585], [5.800041, 2.89998, 17.815653], [2.900041, 2e-05, 5.938551], [2.900041, 2e-05, 13.856619], [5.799959, 2.90002, 5.938551], [5.799959, 2.90002, 13.856619], [5.799959, 2.90002, 21.774687], [1.161465, 1.787578, 23.28071], [1.171553, 1.780102, 31.401879], [1.181641, 1.772626, 39.523048], [3.961584, 1.131968, 24.192455], [3.971672, 1.124492, 32.313624], [3.98176, 1.117016, 40.434793], [3.959062, 1.133837, 0.387476], [1.843461, 4.664294, 23.417503], [1.853549, 4.656818, 31.538672], [1.863637, 4.649342, 39.659841], [4.64358, 4.008684, 24.329248], [4.653668, 4.001208, 32.450417], [4.663756, 3.993732, 40.571586], [4.641058, 4.010553, 0.524269], [0.598577, 0.217598, 25.865011], [0.608665, 0.210122, 33.98618], [0.618753, 0.202646, 42.107349], [2.200113, 3.094556, 25.806696], [2.210201, 3.08708, 33.927865], [2.220289, 3.079604, 42.049034], [1.109374, 1.747854, 28.389293], [1.119462, 1.740378, 36.510462], [1.12955, 1.732902, 44.631631], [4.017759, 1.07711, 27.502639], [4.027847, 1.069634, 35.623808], [4.037935, 1.062158, 43.744977], [1.797373, 4.711676, 28.228488], [1.807461, 4.7042, 36.349657], [1.817549, 4.696724, 44.470826], [4.705758, 4.040933, 27.341834], [4.715846, 4.033457, 35.463003], [4.725934, 4.025981, 43.584172], [5.206467, 5.578665, 21.744947], [5.216555, 5.571189, 29.866116], [5.226643, 5.563713, 37.987285], [5.236731, 5.556237, 46.108454], [3.61502, 2.694231, 29.924431], [3.625108, 2.686755, 38.0456], [3.635196, 2.679279, 46.166769], [5.802522, -0.001869, 23.804979], [5.81261, -0.009345, 31.926148], [5.822698, -0.016821, 40.047317], [2.902522, 2.898131, 23.804979], [2.91261, 2.890655, 31.926148], [2.922698, 2.883179, 40.047317], [2.9, 2.9, -0.0], [5.807566, -0.005607, 27.865564], [5.817654, -0.013083, 35.986733], [5.827742, -0.020559, 44.107902], [2.907566, 2.894393, 27.865564], [2.917654, 2.886917, 35.986733], [2.927742, 2.879441, 44.107902], [2.932899, 5.545837, 25.839875], [2.942987, 5.538361, 33.961044], [2.953075, 5.530885, 42.082213], [5.737495, 2.703627, 25.832972], [5.747583, 2.696151, 33.954141], [5.757671, 2.688675, 42.07531], [2.872145, 0.250426, 21.770084], [2.882233, 0.24295, 29.891253], [2.892321, 0.235474, 38.012422], [2.902409, 0.227998, 46.133591], [0.077637, 3.085159, 29.898155], [0.087725, 3.077683, 38.019324], [0.097813, 3.070207, 46.140493]]}, "structure_after_relaxing_A": {"symbols": ["O", "O", "O", "O", "O", "O", "O", "O", "O", "O", "O", "O", "O", "O", "O", "O", "O", "O", "O", "O", "O", "O", "O", "O", "O", "O", "O", "O", "O", "O", "O", "O", "O", "Nb", "Nb", "Nb", "Nb", "Nb", "Nb", "Nb", "Nb", "Nb", "Nb", "Nb", "K", "K", "K", "K", "K", "K", "K", "K", "K", "K", "K", "O", "O", "O", "O", "O", "O", "O", "O", "O", "O", "O", "O", "O", "O", "O", "O", "O", "O", "O", "O", "O", "O", "O", "O", "O", "O", "O", "O", "O", "O", "O", "O", "O", "O", "O", "O", "O", "O", "O", "In", "In", "In", "Sc", "Sc", "Sc", "Sc", "Sc", "Sc", "Sc", "In", "In", "In", "La", "La", "La", "Bi", "Bi", "Bi", "La", "La", "La", "La", "Bi", "Bi", "Bi"], "cell": [[5.8, 0.0, 0.0], [0.0, 5.8, 0.0], [0.032786, -0.024297, 48.168486]], "positions": [[1.33921, 1.417359, 47.805199], [1.449999, 1.450001, 7.918015], [1.408967, 1.413381, 15.814185], [4.349999, 1.449999, 7.91812], [4.314155, 1.484413, 15.858127], [1.594682, 4.493143, 47.756189], [1.450001, 4.350001, 7.918015], [1.408618, 4.385028, 15.817569], [4.350001, 4.349999, 7.91812], [4.31286, 4.316948, 15.85984], [5.898256, -0.005681, 1.932591], [5.800032, 1.9e-05, 9.897585], [5.812557, 0.001621, 17.827143], [2.778936, 2.900561, 2.048322], [2.899968, 2.900019, 9.897585], [2.758381, 2.893208, 17.787063], [1.419477, 1.395679, 3.996925], [1.449999, 1.450001, 11.877154], [1.436341, 1.391714, 19.960424], [4.338969, 1.467864, 3.930818], [4.349999, 1.449999, 11.877049], [4.291472, 1.454512, 19.678184], [1.414588, 4.384535, 4.00062], [1.450001, 4.350001, 11.877154], [1.466871, 4.432515, 19.934338], [4.338143, 4.321541, 3.9342], [4.350001, 4.349999, 11.877049], [4.315123, 4.335359, 19.665306], [5.762353, -0.00249, 5.94212], [5.799968, -1.9e-05, 13.856619], [2.883554, 2.896572, 5.95396], [2.900032, 2.899981, 13.856619], [3.113933, 2.825945, 21.684007], [-0.038903, 0.054083, 0.025902], [5.8, 0.0, 7.918068], [5.996932, -0.000638, 15.828639], [2.9, 2.9, 7.918068], [3.090916, 2.899898, 15.842622], [6.004183, -0.008302, 4.000136], [5.8, 0.0, 11.877102], [5.948387, 0.006295, 19.800756], [3.112567, 2.893897, 3.926466], [2.9, 2.9, 11.877102], [3.104593, 2.929763, 19.778269], [2.953312, -0.014621, 2.004668], [2.899959, -2e-05, 9.897585], [2.983561, 0.009489, 17.773086], [5.878762, 2.891238, 2.003414], [5.800041, 2.89998, 9.897585], [5.902097, 2.89858, 17.802214], [2.959555, -0.002759, 5.96795], [2.900041, 2e-05, 13.856619], [5.852063, 2.895748, 5.970423], [5.799959, 2.90002, 13.856619], [5.85705, 2.975827, 21.831762], [1.414139, 1.560256, 23.458952], [1.171553, 1.780102, 31.401879], [1.182698, 1.77127, 39.512782], [4.071801, 1.109242, 24.014982], [3.971672, 1.124492, 32.313624], [3.975011, 1.126397, 40.441918], [4.260225, 1.197626, -0.014866], [1.921222, 4.661346, 23.472945], [1.853549, 4.656818, 31.538672], [1.85305, 4.647539, 39.649765], [4.66413, 4.02164, 24.31833], [4.653668, 4.001208, 32.450417], [4.638305, 4.013905, 40.616716], [4.626182, 4.150684, 0.019326], [0.616959, 0.160131, 25.913309], [0.608665, 0.210122, 33.98618], [0.60755, 0.184661, 42.081251], [2.224101, 3.117452, 25.822812], [2.210201, 3.08708, 33.927865], [2.204248, 3.0878, 42.035237], [1.127302, 1.745657, 28.396606], [1.119462, 1.740378, 36.510462], [1.174926, 1.663002, 44.615431], [4.0303, 1.084105, 27.46832], [4.027847, 1.069634, 35.623808], [4.03769, 1.042346, 43.786311], [1.808985, 4.702991, 28.255364], [1.807461, 4.7042, 36.349657], [1.842794, 4.72599, 44.41854], [4.73087, 4.028595, 27.338072], [4.715846, 4.033457, 35.463003], [4.762962, 3.97595, 43.689642], [5.406291, 5.743799, 21.656554], [5.213796, 5.571352, 29.870429], [5.226643, 5.563713, 37.987285], [5.35789, 5.496067, 46.101651], [3.627234, 2.690688, 29.927503], [3.625108, 2.686755, 38.0456], [3.479897, 2.778486, 46.126905], [5.889996, -0.04397, 23.842562], [5.81261, -0.009345, 31.926148], [5.814696, -0.008938, 40.037897], [2.868584, 2.866069, 23.821292], [2.91261, 2.890655, 31.926148], [2.912488, 2.887052, 40.041875], [2.90648, 2.968183, -0.005376], [5.823055, -0.004857, 27.872106], [5.817654, -0.013083, 35.986733], [5.873906, 0.030054, 44.067667], [2.926054, 2.901129, 27.873462], [2.917654, 2.886917, 35.986733], [2.856983, 2.859295, 44.084282], [2.950602, 5.571738, 25.795458], [2.942987, 5.538361, 33.961044], [2.949185, 5.538048, 42.091872], [5.760518, 2.729355, 25.823676], [5.747583, 2.696151, 33.954141], [5.73775, 2.711501, 42.102612], [2.936886, 0.217628, 21.916821], [2.884682, 0.245329, 29.893382], [2.892321, 0.235474, 38.012422], [2.856521, 0.214073, 46.100792], [0.092091, 3.089355, 29.893188], [0.087725, 3.077683, 38.019324], [-0.14167, 3.257071, 46.198812]]}}, "run_times": ["r²SCAN relaxation of a strained layer in the DFT code, 4 runs (20 atoms): 17 to 154 s each on 16 vCPUs (AMD EPYC, Intel Xeon).", "r²SCAN bands and permittivity of a strained layer in the DFT code, 2 runs (20 atoms): 48 to 143 s each on 16 vCPUs (AMD EPYC, Intel Xeon).", "r²SCAN, HSE06, dielectric-dependent hybrid and spin–orbit levels of a strained layer in the DFT code, 2 runs (20 atoms): 77 to 184 s each on 16 vCPUs (AMD EPYC).", "r²SCAN relaxation of the superlattice (120 atoms): 354 s on 16 vCPUs (AMD EPYC)."]}